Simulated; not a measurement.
{"formula": "C7H4N2O2Se", "space_group": "P2_1", "property": "Bader charges", "method": {"name": "r²SCAN+rVV10, with Bader's analysis of the density", "program": "our DFT code", "known_error": "In our tests on over 100 crystals, our DFT code's and VASP's mean charges of an element differed by 0.01 e in the median, and by about 0.3 e at most, in perchlorates, where our DFT code's match a calculation with all the electrons."}, "notes": ["Sites are numbered by element in the order of the structure's list, and are given only where an element's atoms differ by 0.05 e or more.", "A Bader charge is not an oxidation state: in a salt it's usually smaller, and in an alloy it also counts how the atoms share the space.", "Our own script averages the atoms' charges, and gives any maximum of the density on a bond between two like atoms of a non-metal or metalloid to those atoms."], "caution": "The crystal's structure or ground state is in some doubt; see the notes after the results.", "values": {"mean_charges_e": {"C": 0.12, "H": 0.11, "O": -0.5, "N": -0.48, "Se": 0.68}, "charges_of_unlike_sites_e": {"C1": -0.02, "C2": 0.01, "C3": 0.02, "C4": 0.01, "C5": -0.24, "C6": 0.28, "C7": 0.77, "O1": -0.48, "O2": -0.53, "N1": -1.27, "N2": 0.3}, "mean_basin_volumes_Å3": {"C": 10.6, "H": 6.0, "O": 16.3, "N": 14.9, "Se": 24.4}}, "structure": {"cell": {"a": 3.828, "b": 6.843, "c": 14.364, "beta": 98.74}, "sites": [["C", "2a", -0.0223, -0.001, 0.2552], ["C", "2a", -0.0067, 1, 0.1589], ["C", "2a", 0.1066, 0.8429, 0.3119], ["C", "2a", 0.1418, 0.8432, 0.119], ["C", "2a", 0.2564, 0.6826, 0.2732], ["C", "2a", 0.2722, 0.6865, 0.1761], ["C", "2a", 0.324, 0.5548, 0.4594], ["H", "2a", 0.1126, 0.622, 0.8843], ["H", "2a", 0.1384, 0.6203, 0.7122], ["H", "2a", 0.0881, 0.8483, 0.3862], ["H", "2a", 0.1647, 0.8392, 0.0449], ["O", "2a", 0.4567, 0.5325, 0.0492], ["O", "2a", 0.4439, 0.8912, 0.8144], ["N", "2a", 0.2596, 0.6031, 0.5323], ["N", "2a", 0.4353, 0.5285, 0.1333], ["Se", "2a", 0.4404, 0.4612, 0.3462]], "relaxed_in": "r²SCAN+rVV10", "starting_structure": "a measured one from the Crystallography Open Database"}, "ground_state": {"method": "r²SCAN+rVV10", "program": "our DFT code", "energy_above_hull_meV_per_atom": 512, "magnetic_order": "none"}, "notes_on_the_results": {"notes": ["The remaining notes are on the crystal's structure and ground state.", "Its volume ends 7% smaller than in the measured structure from which it began. The calculation leaves out thermal and zero-point expansion.", "In our tests on crystals of molecules, so narrow a gap in r²SCAN+rVV10 was typically 25 to 40% narrower than HSE06's, which may itself be too narrow."]}, "run_times": {"this_property": ["Our DFT code, r²SCAN+rVV10 single point with Bader charges (32 atoms, 112 k-points): 18 s on 16 vCPUs (AMD EPYC)."]}}